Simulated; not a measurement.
{"formula": "Fe2Ni8Pd", "space_group": "C2/m", "property": "magnetic ground state among collinear orders", "method": {"name": "r²SCAN", "program": "dft", "known_error": "On metals of V to Ni other than oxides and halides in our tests, it told rightly whether a magnet has a net moment or is an antiferromagnet in 82 of 96, made strong magnets' net moments 14% too large on average, and gave moments to 13 of 22 that have no magnetic order. Its competing phases and elements may have used any of our builds. Put on one zero, their energies agreed within 0.13 meV per atom in nine of ten, but about one magnetic run in fifty ended in another state."}, "notes": ["The moments are spins alone, and a site's is that within a sphere whose radius is about 0.4 of its atom's shortest bond.", "A label such as Ni1 counts that element's sites, in the structure's order.", "Moments that are too large can reverse the polarisation's sign, as they do in iron.", "r²SCAN puts the magnetic metals Cr, Fe and Co too low in energy beside many of their compounds, so one that has been made can seem unstable, most of all where that element is among its competing phases.", "In our tests r²SCAN made most magnetic metals' net moments too large, a few by over half. A weak moment can be several times too large, and even a large one may not be real."], "caution": "Some of these results are doubtful; see the notes after them.", "structure": {"cell": {"a": 12.793, "b": 3.543, "c": 5.665, "beta": 106.05}, "sites": [["Fe", "4i", 0.2743, 0, 0.3522], ["Ni", "4i", 0.0934, 0, 0.4608], ["Ni", "4i", 0.1828, 0, 0.9073], ["Ni", "4i", 0.3574, 0, 0.8033], ["Ni", "4i", 0.4534, 0, 0.281], ["Pd", "2a", 0, 0, 0]], "relaxed_in": "r²SCAN", "starting_structure": "a calculated one from the Alexandria database"}, "values": {"magnetic_order": "ferromagnetic", "kind_of_order_is_decided_in_this_method": true, "net_moment_μB_per_formula_unit": 12.01, "magnetisation_T": 1.13, "site_moments_μB": {"Fe": 3.1, "Ni1": 0.79, "Ni2": 0.78, "Ni3": 0.8, "Ni4": 0.79, "Pd": 0.24}, "spin_polarisation_at_fermi_level_percent": -67, "list_of_orders": [{"order": "parallel spins", "energy_meV_per_magnetic_atom": 0}, {"order": "spins opposed in none of the Fe–Fe pairs at 2.63 Å, none at 4.25 Å and half at 5.55 Å", "energy_meV_per_magnetic_atom": 14.1}, {"order": "spins opposed in none of the Fe–Fe pairs at 2.63 Å, none at 4.25 Å and all at 5.55 Å", "energy_meV_per_magnetic_atom": 29}, {"order": "spins opposed in none of the Fe–Fe pairs at 2.63 Å, all at 4.25 Å and none at 5.55 Å", "energy_meV_per_magnetic_atom": 42}, {"order": "spins opposed in all of the Fe–Fe pairs at 2.63 Å, none at 4.25 Å and none at 5.55 Å", "energy_meV_per_magnetic_atom": 70}]}, "ground_state": {"method": "r²SCAN", "program": "dft", "energy_above_hull_meV_per_atom": 60}, "notes_on_the_results": {"notes": ["By their coarse meshes of k-points, the list's energies can be several meV off.", "The polarisation is averaged over about 0.1 eV, and is negative since it favours the minority spin.", "This is the lowest state found from 15 collinear starts. The list's distances and energies, per Fe or Ni atom, are from rougher runs with fewer k-points, on the structure relaxed from parallel spins. With the two compared states relaxed and with the full k-points, the best other state of short period (spins opposed in none of the pairs at 2.63 Å, none at 4.25 Å and all at 5.55 Å) lies 28 meV per Fe or Ni atom higher. An order that turns over less often, as with two layers up and two down, or unevenly, as with one spin in four, lies closer to parallel spins, at +13.1 meV per Fe or Ni atom with the full k-points, but isn't counted as the best other state. The list leaves out further states, from +62 up."]}}